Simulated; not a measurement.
{"formula": "KCN", "space_group": "Pmmn", "property": "band gap under pressure", "method": {"name": "r²SCAN, from cells of slightly less and more volume with the shape and atoms relaxed, at 0 K", "program": "dft", "known_error": "In our tests of r²SCAN on nine mostly stiff crystals without moments, the gap's dE/d ln V was on average 1.0 eV from the measured one and its dE/dP 7 meV per GPa, though a soft crystal's error per GPa can be many times that."}, "notes": ["The remaining notes are on the crystal's structure and ground state.", "The gap in r²SCAN is typically 20 to 30% too narrow, by our tests."], "values": {"gap_slope_with_pressure_meV_per_GPa": -147, "gap_slope_with_log_volume_eV": 2.51, "least_direct_gap_slope_with_log_volume_eV": 1.57, "hydrostatic_bulk_modulus_GPa": 17.1}, "measured": ["Measured on KCN (NaCl type, Fm-3m): bulk modulus 14.3 GPa.", "Measured on KCN (cubic, Fm-3m): bulk modulus 14.3 GPa (single crystal, 298 K, derived from single-crystal elastic constants)."], "structure": {"origin_choice": 2, "cell": {"a": 4.199, "b": 6.085, "c": 5.3}, "sites": [["K", "2a", 0.25, 0.25, 0.225], ["C", "2b", 0.25, 0.75, 0.3593], ["N", "2b", 0.25, 0.75, 0.1387]], "relaxed_in": "r²SCAN", "starting_structure": "a calculated one from the Materials Cloud three-dimensional crystals database, as copied in the data set Massive Atomic Diversity"}, "ground_state": {"method": "r²SCAN", "program": "dft", "energy_above_hull_meV_per_atom": 121, "band_gap_eV": 5.68, "magnetic_order": "none"}, "notes_on_the_results": {"notes": ["With 2% less and more volume (steps of 0.02 in ln V), and the shape and atoms relaxed, the pressure changes by +0.36 and −0.33 GPa, which is a bulk modulus of 17.1 GPa. Each 1% of volume changes a by 0.45%, b by 0.41% and c by 0.14%.", "The r²SCAN gap changes by −51 meV when squeezed and by +49 meV when stretched, so dE/d ln V is 2.51 eV and dE/dP is −146.7 meV per GPa.", "The least direct gap changes by −32 meV when squeezed and by +31 meV when stretched, so its dE/d ln V is 1.57 eV and its dE/dP is −91.7 meV per GPa."]}, "run_times": {"this_property": ["r²SCAN relaxation in a fixed cell, 6 runs (6 atoms, 280 k-points): from 9 s (1 step) to 18 s (5 steps) on 4 vCPUs (AMD EPYC), summing to 79 s.", "r²SCAN single point with band energies, 3 runs (6 atoms, 72 k-points): from 7 s (bands at 53 k-points) to 8 s (bands at 58 k-points) on 4 vCPUs (AMD EPYC), summing to 23 s.", "Together these used 6.8 vCPU-minutes."]}}